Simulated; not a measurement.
{"material": "amorphous Ta₁O₁.₅₂N₀.₆₅ on 4H-SiC", "family": "amorphous insulators on GaN and silicon carbide", "design": {"channel": "4H-SiC", "host": "Ta", "guest": null, "share": 0.3, "nitrogen": 0.3}, "what": "one periodic stack of amorphous Ta₁O₁.₅₂N₀.₆₅ and 4H-SiC(0001), with two interfaces", "formula": "Ta30C120H24N22O54Si120", "method": "Quenched from the melt with the learned potential PET-MAD, and partly relaxed in r²SCAN with the channel's inner planes held. The barriers use this stack's line-up, HSE06 edges for the channel, and dielectric-dependent PBE0 edges for the vibrating glass. The channel is two mirrored halves, whose backs are capped with hydrogen and face each other across a gap.", "check_against_measurements": {"summary": "Barriers for holes were compared with 18 photoemission values from three groups, mostly of simple oxides on GaN. A change of insulator within one group's values was 0.63 eV off, against 1.03 eV for predicting no change, but among the metal oxides alone it was hardly better than predicting no change. Barriers for electrons failed the same check (1.6 eV off, no better than no change), and oxynitrides, the interface's own dipole and the other properties are unchecked.", "properties": {"barrier for holes": {"bar": "missed, with an error in a change of 0.63 eV, where 0.5 was allowed and predicting no change gives 1.03", "least_change_taken_as_resolved": "0.65 eV"}}, "failed": {"barrier for electrons": "an error in a change of 1.63 eV, against a bar of 0.50 and 1.60 for predicting no change"}}, "known_limit": "Against 12 measured cases on GaN and SiC, ten of this method's conduction edges were within about 0.8 eV, as often high as low. MgO's was about 3 eV too low, and that of an oxide of Al and Ti 1.5 eV too high. So a change in the barrier for electrons between insulators was no better than predicting none.", "caveats": ["By our own rule, a cell is partly crystallised if its cations' strongest Bragg peak is over half a perfect crystal's. Glassy ones have 0.15 to 0.4 of it, and some lie between.", "The hybrid's gaps of these glasses can miss those of real films by about 2 eV either way. Silica's is 9.9 eV against a measured 8.9 (Afanas'ev and Stesmans, 2000), and MgO's barriers on GaN are 2.3 eV for holes and 0.1 for electrons, against a measured 1.2 and 2.8 (Supardan and colleagues, 2019)."], "quench_ps": 13.8, "partly_crystallised": false, "strongest_bragg_peak_of_the_cations": 0.387, "barriers_ev": {"electrons": -0.181, "holes": 0.861}, "r2scan_gap_at_one_k_point_ev": 2.221, "largest_force_left_ev_angstrom": 0.098, "structure_from_learned_potential": {"lattice_angstrom": [[9.228, 5.328, 0.0], [-9.228, 5.328, 0.0], [0.0, 0.0, 43.788]], "sites_fractional": [["Si", 0.996, 0.4978, 0.6262], ["Si", 0.1684, 0.831, 0.6275], ["Si", 0.0016, 0.0019, 0.6252], ["Si", 0.1645, 0.3325, 0.6241], ["Si", 0.3316, 0.6671, 0.6272], ["Si", 0.3351, 0.1704, 0.6263], ["Si", 0.4995, 0.4988, 0.6267], ["Si", 0.668, 0.8334, 0.6262], ["Si", 0.5021, 0.9984, 0.6259], ["Si", 0.6676, 0.3336, 0.6259], ["Si", 0.8341, 0.667, 0.6242], ["Si", 0.8331, 0.1675, 0.6253], ["C", 0.1647, 0.6646, 0.6121], ["C", 0.3341, 0.0003, 0.6132], ["C", 0.1675, 0.1666, 0.611], ["C", 0.3334, 0.5011, 0.6124], ["C", 0.4998, 0.8312, 0.6118], ["C", 0.5016, 0.3344, 0.6115], ["C", 0.6657, 0.666, 0.6117], ["C", 0.8342, 0.0006, 0.6111], ["C", 0.6659, 0.1662, 0.6113], ["C", 0.8325, 0.5001, 0.611], ["C", 0.0034, 0.8348, 0.6119], ["C", 0.9983, 0.3336, 0.6109], ["Si", 0.1662, 0.6662, 0.5688], ["Si", 0.3334, 1.0, 0.5691], ["Si", 0.1667, 0.1664, 0.5681], ["Si", 0.3336, 0.5007, 0.5688], ["Si", 0.4999, 0.8328, 0.5686], ["Si", 0.5004, 0.3336, 0.5685], ["Si", 0.666, 0.6663, 0.5685], ["Si", 0.8333, 0.0001, 0.5683], ["Si", 0.6663, 0.1664, 0.5683], ["Si", 0.8331, 0.4999, 0.5682], ["Si", 0.0011, 0.8338, 0.5685], ["Si", 0.9995, 0.3334, 0.5681], ["C", 0.1667, 0.5, 0.5541], ["C", 0.3333, 0.8333, 0.5541], ["C", 0.1667, 1.0, 0.5541], ["C", 0.3333, 0.3333, 0.5541], ["C", 0.5, 0.6667, 0.5541], ["C", 0.5, 0.1667, 0.5541], ["C", 0.6667, 0.5, 0.5541], ["C", 0.8333, 0.8333, 0.5541], ["C", 0.6667, 1.0, 0.5541], ["C", 0.8333, 0.3333, 0.5541], ["C", 0.0, 0.6667, 0.5541], ["C", 0.0, 0.1667, 0.5541], ["Si", 0.1667, 0.5, 0.5108], ["Si", 0.3333, 0.8333, 0.5108], ["Si", 0.1667, 1.0, 0.5108], ["Si", 0.3333, 0.3333, 0.5108], ["Si", 0.5, 0.6667, 0.5108], ["Si", 0.5, 0.1667, 0.5108], ["Si", 0.6667, 0.5, 0.5108], ["Si", 0.8333, 0.8333, 0.5108], ["Si", 0.6667, 1.0, 0.5108], ["Si", 0.8333, 0.3333, 0.5108], ["Si", 0.0, 0.6667, 0.5108], ["Si", 0.0, 0.1667, 0.5108], ["C", 0.1667, 0.6667, 0.4964], ["C", 0.3333, 0.0, 0.4964], ["C", 0.1667, 0.1667, 0.4964], ["C", 0.3333, 0.5, 0.4964], ["C", 0.5, 0.8333, 0.4964], ["C", 0.5, 0.3333, 0.4964], ["C", 0.6667, 0.6667, 0.4964], ["C", 0.8333, 0.0, 0.4964], ["C", 0.6667, 0.1667, 0.4964], ["C", 0.8333, 0.5, 0.4964], ["C", 0.0, 0.8333, 0.4964], ["C", 0.0, 0.3333, 0.4964], ["Si", 0.1667, 0.6667, 0.4533], ["Si", 0.3333, 0.0, 0.4533], ["Si", 0.1667, 0.1667, 0.4533], ["Si", 0.3333, 0.5, 0.4533], ["Si", 0.5, 0.8333, 0.4533], ["Si", 0.5, 0.3333, 0.4533], ["Si", 0.6667, 0.6667, 0.4533], ["Si", 0.8333, 0.0, 0.4533], ["Si", 0.6667, 0.1667, 0.4533], ["Si", 0.8333, 0.5, 0.4533], ["Si", 0.0, 0.8333, 0.4533], ["Si", 0.0, 0.3333, 0.4533], ["C", 1.0, 0.5, 0.4391], ["C", 0.1667, 0.8333, 0.4391], ["C", 0.0, 0.0, 0.4391], ["C", 0.1667, 0.3333, 0.4391], ["C", 0.3333, 0.6667, 0.4391], ["C", 0.3333, 0.1667, 0.4391], ["C", 0.5, 0.5, 0.4391], ["C", 0.6667, 0.8333, 0.4391], ["C", 0.5, 1.0, 0.4391], ["C", 0.6667, 0.3333, 0.4391], ["C", 0.8333, 0.6667, 0.4391], ["C", 0.8333, 0.1667, 0.4391], ["Si", 1.0, 0.5, 0.3958], ["Si", 0.1667, 0.8333, 0.3958], ["Si", 0.0, 0.0, 0.3958], ["Si", 0.1667, 0.3333, 0.3958], ["Si", 0.3333, 0.6667, 0.3958], ["Si", 0.3333, 0.1667, 0.3958], ["Si", 0.5, 0.5, 0.3958], ["Si", 0.6667, 0.8333, 0.3958], ["Si", 0.5, 1.0, 0.3958], ["Si", 0.6667, 0.3333, 0.3958], ["Si", 0.8333, 0.6667, 0.3958], ["Si", 0.8333, 0.1667, 0.3958], ["C", 0.1667, 0.6667, 0.3814], ["C", 0.3333, 0.0, 0.3814], ["C", 0.1667, 0.1667, 0.3814], ["C", 0.3333, 0.5, 0.3814], ["C", 0.5, 0.8333, 0.3814], ["C", 0.5, 0.3333, 0.3814], ["C", 0.6667, 0.6667, 0.3814], ["C", 0.8333, 0.0, 0.3814], ["C", 0.6667, 0.1667, 0.3814], ["C", 0.8333, 0.5, 0.3814], ["C", 0.0, 0.8333, 0.3814], ["C", 0.0, 0.3333, 0.3814], ["H", 0.1667, 0.6667, 0.357], ["H", 0.3333, 0.0, 0.357], ["H", 0.1667, 0.1667, 0.357], ["H", 0.3333, 0.5, 0.357], ["H", 0.5, 0.8333, 0.357], ["H", 0.5, 0.3333, 0.357], ["H", 0.6667, 0.6667, 0.357], ["H", 0.8333, 0.0, 0.357], ["H", 0.6667, 0.1667, 0.357], ["H", 0.8333, 0.5, 0.357], ["H", 0.0, 0.8333, 0.357], ["H", 0.0, 0.3333, 0.357], ["Si", 0.9967, 0.5066, 0.9993], ["Si", 0.1731, 0.836, 0.9995], ["Si", 0.0006, 0.0011, 0.9995], ["Si", 0.1607, 0.3328, 0.9984], ["Si", 0.3356, 0.6679, 0.9999], ["Si", 0.3381, 0.1758, 0.9989], ["Si", 0.5039, 0.5047, 0.001], ["Si", 0.6679, 0.8379, 0.0011], ["Si", 0.5043, 0.0054, 0.9985], ["Si", 0.6659, 0.3361, 0.9996], ["Si", 0.8345, 0.6741, 0.9995], ["Si", 0.8325, 0.172, 0.0004], ["C", 0.168, 0.6677, 0.0145], ["C", 0.3373, 0.0064, 0.0128], ["C", 0.1674, 0.1695, 0.0129], ["C", 0.3321, 0.499, 0.0131], ["C", 0.5001, 0.8369, 0.0138], ["C", 0.5025, 0.3376, 0.0149], ["C", 0.6684, 0.6717, 0.015], ["C", 0.8355, 0.0053, 0.0144], ["C", 0.6669, 0.1705, 0.0144], ["C", 0.831, 0.5043, 0.0137], ["C", 0.0042, 0.8364, 0.0139], ["C", 0.9991, 0.3389, 0.0137], ["Si", 0.1666, 0.6665, 0.0574], ["Si", 0.3342, 0.0013, 0.0568], ["Si", 0.1669, 0.1672, 0.0568], ["Si", 0.3325, 0.4993, 0.057], ["Si", 0.4997, 0.8342, 0.0573], ["Si", 0.5005, 0.3338, 0.0576], ["Si", 0.6672, 0.6674, 0.0578], ["Si", 0.8339, 0.0011, 0.0575], ["Si", 0.6665, 0.1672, 0.0575], ["Si", 0.8329, 0.5007, 0.0572], ["Si", 0.0009, 0.8337, 0.0572], ["Si", 0.0001, 0.3346, 0.0572], ["C", 0.1667, 0.5, 0.0718], ["C", 0.3333, 0.8333, 0.0718], ["C", 0.1667, 1.0, 0.0718], ["C", 0.3333, 0.3333, 0.0718], ["C", 0.5, 0.6667, 0.0718], ["C", 0.5, 0.1667, 0.0718], ["C", 0.6667, 0.5, 0.0718], ["C", 0.8333, 0.8333, 0.0718], ["C", 0.6667, 1.0, 0.0718], ["C", 0.8333, 0.3333, 0.0718], ["C", 0.0, 0.6667, 0.0718], ["C", 0.0, 0.1667, 0.0718], ["Si", 0.1667, 0.5, 0.115], ["Si", 0.3333, 0.8333, 0.115], ["Si", 0.1667, 1.0, 0.115], ["Si", 0.3333, 0.3333, 0.115], ["Si", 0.5, 0.6667, 0.115], ["Si", 0.5, 0.1667, 0.115], ["Si", 0.6667, 0.5, 0.115], ["Si", 0.8333, 0.8333, 0.115], ["Si", 0.6667, 1.0, 0.115], ["Si", 0.8333, 0.3333, 0.115], ["Si", 0.0, 0.6667, 0.115], ["Si", 0.0, 0.1667, 0.115], ["C", 0.1667, 0.6667, 0.1294], ["C", 0.3333, 0.0, 0.1294], ["C", 0.1667, 0.1667, 0.1294], ["C", 0.3333, 0.5, 0.1294], ["C", 0.5, 0.8333, 0.1294], ["C", 0.5, 0.3333, 0.1294], ["C", 0.6667, 0.6667, 0.1294], ["C", 0.8333, 0.0, 0.1294], ["C", 0.6667, 0.1667, 0.1294], ["C", 0.8333, 0.5, 0.1294], ["C", 0.0, 0.8333, 0.1294], ["C", 0.0, 0.3333, 0.1294], ["Si", 0.1667, 0.6667, 0.1725], ["Si", 0.3333, 0.0, 0.1725], ["Si", 0.1667, 0.1667, 0.1725], ["Si", 0.3333, 0.5, 0.1725], ["Si", 0.5, 0.8333, 0.1725], ["Si", 0.5, 0.3333, 0.1725], ["Si", 0.6667, 0.6667, 0.1725], ["Si", 0.8333, 0.0, 0.1725], ["Si", 0.6667, 0.1667, 0.1725], ["Si", 0.8333, 0.5, 0.1725], ["Si", 0.0, 0.8333, 0.1725], ["Si", 0.0, 0.3333, 0.1725], ["C", 1.0, 0.5, 0.1868], ["C", 0.1667, 0.8333, 0.1868], ["C", 0.0, 0.0, 0.1868], ["C", 0.1667, 0.3333, 0.1868], ["C", 0.3333, 0.6667, 0.1868], ["C", 0.3333, 0.1667, 0.1868], ["C", 0.5, 0.5, 0.1868], ["C", 0.6667, 0.8333, 0.1868], ["C", 0.5, 1.0, 0.1868], ["C", 0.6667, 0.3333, 0.1868], ["C", 0.8333, 0.6667, 0.1868], ["C", 0.8333, 0.1667, 0.1868], ["Si", 1.0, 0.5, 0.23], ["Si", 0.1667, 0.8333, 0.23], ["Si", 0.0, 0.0, 0.23], ["Si", 0.1667, 0.3333, 0.23], ["Si", 0.3333, 0.6667, 0.23], ["Si", 0.3333, 0.1667, 0.23], ["Si", 0.5, 0.5, 0.23], ["Si", 0.6667, 0.8333, 0.23], ["Si", 0.5, 1.0, 0.23], ["Si", 0.6667, 0.3333, 0.23], ["Si", 0.8333, 0.6667, 0.23], ["Si", 0.8333, 0.1667, 0.23], ["C", 0.1667, 0.6667, 0.2444], ["C", 0.3333, 0.0, 0.2444], ["C", 0.1667, 0.1667, 0.2444], ["C", 0.3333, 0.5, 0.2444], ["C", 0.5, 0.8333, 0.2444], ["C", 0.5, 0.3333, 0.2444], ["C", 0.6667, 0.6667, 0.2444], ["C", 0.8333, 0.0, 0.2444], ["C", 0.6667, 0.1667, 0.2444], ["C", 0.8333, 0.5, 0.2444], ["C", 0.0, 0.8333, 0.2444], ["C", 0.0, 0.3333, 0.2444], ["H", 0.1667, 0.6667, 0.2688], ["H", 0.3333, 0.0, 0.2688], ["H", 0.1667, 0.1667, 0.2688], ["H", 0.3333, 0.5, 0.2688], ["H", 0.5, 0.8333, 0.2688], ["H", 0.5, 0.3333, 0.2688], ["H", 0.6667, 0.6667, 0.2688], ["H", 0.8333, 0.0, 0.2688], ["H", 0.6667, 0.1667, 0.2688], ["H", 0.8333, 0.5, 0.2688], ["H", 0.0, 0.8333, 0.2688], ["H", 0.0, 0.3333, 0.2688], ["O", 0.6179, 0.0576, 0.8924], ["O", 0.0914, 0.1311, 0.8357], ["N", 0.1829, 0.4513, 0.7667], ["N", 0.402, 0.2455, 0.853], ["N", 0.7828, 0.0696, 0.8139], ["O", 0.5142, 0.2845, 0.7162], ["O", 0.658, 0.3309, 0.9614], ["O", 0.1474, 0.7136, 0.7903], ["O", 0.9802, 0.8429, 0.7172], ["O", 0.6534, 0.7438, 0.9069], ["O", 0.9147, 0.9137, 0.7971], ["Ta", 0.9695, 0.6347, 0.8199], ["O", 0.4741, 0.6528, 0.7785], ["N", 0.9192, 0.3026, 0.8443], ["O", 0.3412, 0.193, 0.6631], ["Ta", 0.2654, 0.331, 0.761], ["Ta", 0.4974, 0.3612, 0.9348], ["O", 0.4301, 0.4931, 0.7282], ["Ta", 0.1697, 0.6523, 0.9405], ["N", 0.0839, 0.1542, 0.7732], ["O", 0.9844, 0.988, 0.9625], ["Ta", 0.4839, 0.1093, 0.7436], ["O", 0.6642, 0.1487, 0.7164], ["O", 0.3491, 0.163, 0.765], ["Ta", 0.8449, 0.8238, 0.6879], ["Ta", 0.7831, 0.2558, 0.8093], ["N", 0.0438, 0.2354, 0.8868], ["Ta", 0.0941, 0.4475, 0.8668], ["O", 0.1345, 0.4785, 0.9118], ["Ta", 0.7375, 0.7171, 0.8717], ["Ta", 0.678, 0.0061, 0.6882], ["O", 0.3518, 0.9693, 0.7143], ["Ta", 0.038, 0.2018, 0.6947], ["O", 0.1586, 0.6456, 0.7239], ["O", 0.6823, 0.3369, 0.6631], ["Ta", 0.8206, 0.8704, 0.9348], ["O", 0.3605, 0.2082, 0.9619], ["Ta", 0.1157, 0.8584, 0.878], ["Ta", 0.8753, 0.6074, 0.9272], ["O", 0.8674, 0.2387, 0.7664], ["Ta", 0.3346, 0.8547, 0.801], ["O", 0.3234, 0.6769, 0.6644], ["O", 0.5158, 0.5038, 0.9637], ["Ta", 0.2488, 0.2524, 0.873], ["O", 0.4937, 0.4885, 0.664], ["O", 0.485, 0.8068, 0.714], ["Ta", 0.8813, 0.7953, 0.7575], ["Ta", 0.4021, 0.3376, 0.6954], ["O", 0.6175, 0.2522, 0.7788], ["O", 0.8266, 0.1861, 0.9628], ["Ta", 0.8287, 0.3527, 0.6929], ["N", 0.078, 0.6058, 0.8501], ["N", 0.4581, 0.9477, 0.7683], ["O", 0.8392, 0.6404, 0.7807], ["O", 0.5158, 0.9873, 0.6633], ["O", 0.3348, 0.6651, 0.9623], ["O", 0.5286, 0.0228, 0.961], ["Ta", 0.4643, 0.2368, 0.8081], ["O", 0.7116, 0.6917, 0.7203], ["N", 0.3976, 0.3836, 0.7977], ["N", 0.2103, 0.2395, 0.7159], ["O", 0.3571, 0.3578, 0.9079], ["O", 0.9974, 0.0018, 0.6631], ["O", 0.9725, 0.4823, 0.6633], ["O", 0.0625, 0.85, 0.8349], ["Ta", 0.8641, 0.0576, 0.7758], ["N", 0.8368, 0.693, 0.9601], ["N", 0.9111, 0.7862, 0.9012], ["O", 0.8108, 0.9061, 0.8581], ["O", 0.1932, 0.8251, 0.9628], ["Ta", 0.9867, 0.2692, 0.9287], ["O", 0.8157, 0.614, 0.8464], ["O", 0.6852, 0.4999, 0.9105], ["N", 0.32, 0.0298, 0.8134], ["Ta", 0.4102, 0.5631, 0.8199], ["O", 0.8609, 0.0209, 0.7094], ["Ta", 0.548, 0.7046, 0.7399], ["O", 0.322, 0.9325, 0.8723], ["O", 0.8567, 0.4698, 0.7257], ["O", 0.1278, 0.3144, 0.961], ["N", 0.7325, 0.8717, 0.7574], ["O", 0.1632, 0.0495, 0.8883], ["Ta", 0.6531, 0.1584, 0.9302], ["O", 0.8425, 0.3147, 0.9143], ["O", 0.5671, 0.6184, 0.8447], ["N", 0.6152, 0.2117, 0.8355], ["Ta", 0.9202, 0.1139, 0.8515], ["O", 0.6761, 0.8413, 0.9639], ["N", 0.9899, 0.5258, 0.9592], ["Ta", 0.4914, 0.1213, 0.8712], ["O", 0.1797, 0.8205, 0.665], ["O", 0.0936, 0.8919, 0.7664], ["Ta", 0.1327, 0.0217, 0.7973], ["N", 0.5217, 0.2125, 0.911], ["O", 0.3925, 0.7399, 0.824], ["Ta", 0.0255, 0.463, 0.7508], ["O", 0.8577, 0.052, 0.9197], ["N", 0.2559, 0.4382, 0.8494], ["O", 0.1509, 0.3198, 0.661], ["N", 0.9944, 0.3347, 0.7144], ["O", 0.9202, 0.4591, 0.7938], ["N", 0.6864, 0.8481, 0.6654], ["Ta", 0.2852, 0.7829, 0.6966], ["N", 0.8259, 0.1675, 0.6649], ["O", 0.841, 0.683, 0.6616], ["N", 0.0891, 0.7043, 0.9074]]}, "structure_after_r2scan": {"lattice_angstrom": [[9.228, 5.328, 0.0], [-9.228, 5.328, 0.0], [0.0, 0.0, 43.788]], "sites_fractional": [["Si", 0.996, 0.4964, 0.6261], ["Si", 0.1676, 0.8286, 0.6277], ["Si", 0.0005, 1.0, 0.6255], ["Si", 0.1638, 0.3305, 0.6245], ["Si", 0.331, 0.6646, 0.6269], ["Si", 0.3339, 0.167, 0.626], ["Si", 0.4983, 0.496, 0.627], ["Si", 0.6669, 0.8312, 0.6265], ["Si", 0.5013, 0.9966, 0.6257], ["Si", 0.6667, 0.3317, 0.6261], ["Si", 0.8333, 0.6652, 0.6243], ["Si", 0.8322, 0.1656, 0.6254], ["C", 0.1642, 0.6628, 0.6121], ["C", 0.3332, 0.9979, 0.6132], ["C", 0.1666, 0.1647, 0.6112], ["C", 0.3327, 0.4987, 0.6125], ["C", 0.499, 0.8295, 0.6118], ["C", 0.5007, 0.3321, 0.6117], ["C", 0.6647, 0.6638, 0.612], ["C", 0.8333, 0.9989, 0.6114], ["C", 0.6653, 0.1648, 0.6114], ["C", 0.8321, 0.4987, 0.6113], ["C", 0.0027, 0.8332, 0.6122], ["C", 0.9981, 0.3321, 0.6112], ["Si", 0.166, 0.6658, 0.5688], ["Si", 0.3332, 0.9994, 0.569], ["Si", 0.1665, 0.166, 0.5682], ["Si", 0.3334, 0.5002, 0.5688], ["Si", 0.4999, 0.8324, 0.5686], ["Si", 0.5004, 0.3333, 0.5686], ["Si", 0.6657, 0.6659, 0.5686], ["Si", 0.8332, 0.9999, 0.5684], ["Si", 0.6662, 0.1662, 0.5684], ["Si", 0.833, 0.4996, 0.5683], ["Si", 0.0012, 0.8336, 0.5686], ["Si", 0.9994, 0.3331, 0.5682], ["C", 0.1667, 0.5, 0.5541], ["C", 0.3333, 0.8333, 0.5541], ["C", 0.1667, 1.0, 0.5541], ["C", 0.3333, 0.3333, 0.5541], ["C", 0.5, 0.6667, 0.5541], ["C", 0.5, 0.1667, 0.5541], ["C", 0.6667, 0.5, 0.5541], ["C", 0.8333, 0.8333, 0.5541], ["C", 0.6667, 1.0, 0.5541], ["C", 0.8333, 0.3333, 0.5541], ["C", 0.0, 0.6667, 0.5541], ["C", 0.0, 0.1667, 0.5541], ["Si", 0.1667, 0.5, 0.5108], ["Si", 0.3333, 0.8333, 0.5108], ["Si", 0.1667, 1.0, 0.5108], ["Si", 0.3333, 0.3333, 0.5108], ["Si", 0.5, 0.6667, 0.5108], ["Si", 0.5, 0.1667, 0.5108], ["Si", 0.6667, 0.5, 0.5108], ["Si", 0.8333, 0.8333, 0.5108], ["Si", 0.6667, 1.0, 0.5108], ["Si", 0.8333, 0.3333, 0.5108], ["Si", 0.0, 0.6667, 0.5108], ["Si", 0.0, 0.1667, 0.5108], ["C", 0.1667, 0.6667, 0.4964], ["C", 0.3333, 0.0, 0.4964], ["C", 0.1667, 0.1667, 0.4964], ["C", 0.3333, 0.5, 0.4964], ["C", 0.5, 0.8333, 0.4964], ["C", 0.5, 0.3333, 0.4964], ["C", 0.6667, 0.6667, 0.4964], ["C", 0.8333, 0.0, 0.4964], ["C", 0.6667, 0.1667, 0.4964], ["C", 0.8333, 0.5, 0.4964], ["C", 0.0, 0.8333, 0.4964], ["C", 0.0, 0.3333, 0.4964], ["Si", 0.1667, 0.6667, 0.4533], ["Si", 0.3333, 0.0, 0.4533], ["Si", 0.1667, 0.1667, 0.4533], ["Si", 0.3333, 0.5, 0.4533], ["Si", 0.5, 0.8333, 0.4533], ["Si", 0.5, 0.3333, 0.4533], ["Si", 0.6667, 0.6667, 0.4533], ["Si", 0.8333, 0.0, 0.4533], ["Si", 0.6667, 0.1667, 0.4533], ["Si", 0.8333, 0.5, 0.4533], ["Si", 0.0, 0.8333, 0.4533], ["Si", 0.0, 0.3333, 0.4533], ["C", 1.0, 0.5, 0.4391], ["C", 0.1667, 0.8333, 0.4391], ["C", 0.0, 0.0, 0.4391], ["C", 0.1667, 0.3333, 0.4391], ["C", 0.3333, 0.6667, 0.4391], ["C", 0.3333, 0.1667, 0.4391], ["C", 0.5, 0.5, 0.4391], ["C", 0.6667, 0.8333, 0.4391], ["C", 0.5, 1.0, 0.4391], ["C", 0.6667, 0.3333, 0.4391], ["C", 0.8333, 0.6667, 0.4391], ["C", 0.8333, 0.1667, 0.4391], ["Si", 1.0, 0.5, 0.3958], ["Si", 0.1667, 0.8333, 0.3958], ["Si", 0.0, 0.0, 0.3958], ["Si", 0.1667, 0.3333, 0.3958], ["Si", 0.3333, 0.6667, 0.3958], ["Si", 0.3333, 0.1667, 0.3958], ["Si", 0.5, 0.5, 0.3958], ["Si", 0.6667, 0.8333, 0.3958], ["Si", 0.5, 1.0, 0.3958], ["Si", 0.6667, 0.3333, 0.3958], ["Si", 0.8333, 0.6667, 0.3958], ["Si", 0.8333, 0.1667, 0.3958], ["C", 0.1667, 0.6667, 0.3814], ["C", 0.3333, 0.0, 0.3814], ["C", 0.1667, 0.1667, 0.3814], ["C", 0.3333, 0.5, 0.3814], ["C", 0.5, 0.8333, 0.3814], ["C", 0.5, 0.3333, 0.3814], ["C", 0.6667, 0.6667, 0.3814], ["C", 0.8333, 0.0, 0.3814], ["C", 0.6667, 0.1667, 0.3814], ["C", 0.8333, 0.5, 0.3814], ["C", 0.0, 0.8333, 0.3814], ["C", 0.0, 0.3333, 0.3814], ["H", 0.1667, 0.6667, 0.357], ["H", 0.3333, 0.0, 0.357], ["H", 0.1667, 0.1667, 0.357], ["H", 0.3333, 0.5, 0.357], ["H", 0.5, 0.8333, 0.357], ["H", 0.5, 0.3333, 0.357], ["H", 0.6667, 0.6667, 0.357], ["H", 0.8333, 0.0, 0.357], ["H", 0.6667, 0.1667, 0.357], ["H", 0.8333, 0.5, 0.357], ["H", 0.0, 0.8333, 0.357], ["H", 0.0, 0.3333, 0.357], ["Si", 0.9958, 0.5039, 0.9998], ["Si", 0.1723, 0.8337, 0.9996], ["Si", 0.9995, 0.9981, 0.9997], ["Si", 0.1595, 0.3301, 0.9985], ["Si", 0.3348, 0.6658, 0.9999], ["Si", 0.3368, 0.173, 0.9992], ["Si", 0.5027, 0.5023, 0.0007], ["Si", 0.6672, 0.8352, 0.0012], ["Si", 0.5033, 0.0033, 0.999], ["Si", 0.6654, 0.3346, 0.9995], ["Si", 0.8336, 0.6712, 0.9999], ["Si", 0.8318, 0.1694, 0.0005], ["C", 0.1673, 0.6657, 0.0148], ["C", 0.3362, 0.0044, 0.0129], ["C", 0.1663, 0.1672, 0.0129], ["C", 0.3313, 0.497, 0.013], ["C", 0.4996, 0.8349, 0.0137], ["C", 0.5017, 0.3357, 0.0149], ["C", 0.6671, 0.6691, 0.015], ["C", 0.8347, 0.0033, 0.0144], ["C", 0.6665, 0.1691, 0.0144], ["C", 0.8303, 0.5019, 0.0139], ["C", 0.0036, 0.8342, 0.014], ["C", 0.9984, 0.3365, 0.0138], ["Si", 0.1665, 0.6661, 0.0575], ["Si", 0.334, 0.0009, 0.0568], ["Si", 0.1666, 0.1667, 0.0568], ["Si", 0.3323, 0.4988, 0.0569], ["Si", 0.4996, 0.8337, 0.0572], ["Si", 0.5005, 0.3335, 0.0576], ["Si", 0.6669, 0.6668, 0.0577], ["Si", 0.8337, 0.0007, 0.0574], ["Si", 0.6664, 0.1671, 0.0574], ["Si", 0.8326, 0.5002, 0.0573], ["Si", 0.0008, 0.8332, 0.0572], ["Si", 0.9999, 0.3342, 0.0572], ["C", 0.1667, 0.5, 0.0718], ["C", 0.3333, 0.8333, 0.0718], ["C", 0.1667, 1.0, 0.0718], ["C", 0.3333, 0.3333, 0.0718], ["C", 0.5, 0.6667, 0.0718], ["C", 0.5, 0.1667, 0.0718], ["C", 0.6667, 0.5, 0.0718], ["C", 0.8333, 0.8333, 0.0718], ["C", 0.6667, 1.0, 0.0718], ["C", 0.8333, 0.3333, 0.0718], ["C", 0.0, 0.6667, 0.0718], ["C", 0.0, 0.1667, 0.0718], ["Si", 0.1667, 0.5, 0.115], ["Si", 0.3333, 0.8333, 0.115], ["Si", 0.1667, 1.0, 0.115], ["Si", 0.3333, 0.3333, 0.115], ["Si", 0.5, 0.6667, 0.115], ["Si", 0.5, 0.1667, 0.115], ["Si", 0.6667, 0.5, 0.115], ["Si", 0.8333, 0.8333, 0.115], ["Si", 0.6667, 1.0, 0.115], ["Si", 0.8333, 0.3333, 0.115], ["Si", 0.0, 0.6667, 0.115], ["Si", 0.0, 0.1667, 0.115], ["C", 0.1667, 0.6667, 0.1294], ["C", 0.3333, 0.0, 0.1294], ["C", 0.1667, 0.1667, 0.1294], ["C", 0.3333, 0.5, 0.1294], ["C", 0.5, 0.8333, 0.1294], ["C", 0.5, 0.3333, 0.1294], ["C", 0.6667, 0.6667, 0.1294], ["C", 0.8333, 0.0, 0.1294], ["C", 0.6667, 0.1667, 0.1294], ["C", 0.8333, 0.5, 0.1294], ["C", 0.0, 0.8333, 0.1294], ["C", 0.0, 0.3333, 0.1294], ["Si", 0.1667, 0.6667, 0.1725], ["Si", 0.3333, 0.0, 0.1725], ["Si", 0.1667, 0.1667, 0.1725], ["Si", 0.3333, 0.5, 0.1725], ["Si", 0.5, 0.8333, 0.1725], ["Si", 0.5, 0.3333, 0.1725], ["Si", 0.6667, 0.6667, 0.1725], ["Si", 0.8333, 0.0, 0.1725], ["Si", 0.6667, 0.1667, 0.1725], ["Si", 0.8333, 0.5, 0.1725], ["Si", 0.0, 0.8333, 0.1725], ["Si", 0.0, 0.3333, 0.1725], ["C", 1.0, 0.5, 0.1868], ["C", 0.1667, 0.8333, 0.1868], ["C", 0.0, 0.0, 0.1868], ["C", 0.1667, 0.3333, 0.1868], ["C", 0.3333, 0.6667, 0.1868], ["C", 0.3333, 0.1667, 0.1868], ["C", 0.5, 0.5, 0.1868], ["C", 0.6667, 0.8333, 0.1868], ["C", 0.5, 1.0, 0.1868], ["C", 0.6667, 0.3333, 0.1868], ["C", 0.8333, 0.6667, 0.1868], ["C", 0.8333, 0.1667, 0.1868], ["Si", 1.0, 0.5, 0.23], ["Si", 0.1667, 0.8333, 0.23], ["Si", 0.0, 0.0, 0.23], ["Si", 0.1667, 0.3333, 0.23], ["Si", 0.3333, 0.6667, 0.23], ["Si", 0.3333, 0.1667, 0.23], ["Si", 0.5, 0.5, 0.23], ["Si", 0.6667, 0.8333, 0.23], ["Si", 0.5, 1.0, 0.23], ["Si", 0.6667, 0.3333, 0.23], ["Si", 0.8333, 0.6667, 0.23], ["Si", 0.8333, 0.1667, 0.23], ["C", 0.1667, 0.6667, 0.2444], ["C", 0.3333, 0.0, 0.2444], ["C", 0.1667, 0.1667, 0.2444], ["C", 0.3333, 0.5, 0.2444], ["C", 0.5, 0.8333, 0.2444], ["C", 0.5, 0.3333, 0.2444], ["C", 0.6667, 0.6667, 0.2444], ["C", 0.8333, 0.0, 0.2444], ["C", 0.6667, 0.1667, 0.2444], ["C", 0.8333, 0.5, 0.2444], ["C", 0.0, 0.8333, 0.2444], ["C", 0.0, 0.3333, 0.2444], ["H", 0.1667, 0.6667, 0.2688], ["H", 0.3333, 0.0, 0.2688], ["H", 0.1667, 0.1667, 0.2688], ["H", 0.3333, 0.5, 0.2688], ["H", 0.5, 0.8333, 0.2688], ["H", 0.5, 0.3333, 0.2688], ["H", 0.6667, 0.6667, 0.2688], ["H", 0.8333, 0.0, 0.2688], ["H", 0.6667, 0.1667, 0.2688], ["H", 0.8333, 0.5, 0.2688], ["H", 0.0, 0.8333, 0.2688], ["H", 0.0, 0.3333, 0.2688], ["O", 0.6075, 0.0432, 0.8938], ["O", 0.088, 0.1169, 0.8347], ["N", 0.1755, 0.4395, 0.7688], ["N", 0.4006, 0.2339, 0.8534], ["N", 0.7856, 0.0571, 0.8127], ["O", 0.5054, 0.2739, 0.7172], ["O", 0.6592, 0.3321, 0.961], ["O", 0.1416, 0.6941, 0.7906], ["O", 0.9755, 0.8412, 0.7178], ["O", 0.6498, 0.7406, 0.9074], ["O", 0.9121, 0.9036, 0.7951], ["Ta", 0.9619, 0.6199, 0.8205], ["O", 0.4668, 0.6372, 0.7782], ["N", 0.9117, 0.2867, 0.8442], ["O", 0.3381, 0.1834, 0.6631], ["Ta", 0.2654, 0.3281, 0.7607], ["Ta", 0.4911, 0.3533, 0.9347], ["O", 0.4239, 0.4806, 0.7288], ["Ta", 0.1664, 0.6468, 0.9408], ["N", 0.0815, 0.1437, 0.7716], ["O", 0.9834, 0.9812, 0.9627], ["Ta", 0.4804, 0.0974, 0.7435], ["O", 0.659, 0.1394, 0.7175], ["O", 0.3404, 0.1462, 0.7658], ["Ta", 0.8419, 0.8191, 0.6879], ["Ta", 0.7774, 0.2388, 0.8092], ["N", 0.0395, 0.2217, 0.8861], ["Ta", 0.0866, 0.4325, 0.8664], ["O", 0.1272, 0.4683, 0.9112], ["Ta", 0.7275, 0.6985, 0.8734], ["Ta", 0.6759, 0.0042, 0.6883], ["O", 0.3493, 0.9594, 0.7144], ["Ta", 0.036, 0.1966, 0.6947], ["O", 0.158, 0.6356, 0.7241], ["O", 0.6808, 0.3342, 0.6635], ["Ta", 0.8203, 0.8619, 0.9352], ["O", 0.3583, 0.2029, 0.962], ["Ta", 0.1075, 0.8458, 0.8777], ["Ta", 0.8689, 0.594, 0.9279], ["O", 0.8626, 0.2283, 0.7662], ["Ta", 0.3263, 0.8406, 0.8017], ["O", 0.3233, 0.6713, 0.6643], ["O", 0.5135, 0.4982, 0.9634], ["Ta", 0.2429, 0.2404, 0.8725], ["O", 0.4918, 0.4832, 0.6644], ["O", 0.4809, 0.798, 0.7142], ["Ta", 0.8731, 0.7775, 0.7576], ["Ta", 0.3977, 0.3277, 0.6948], ["O", 0.6112, 0.2393, 0.779], ["O", 0.8252, 0.1823, 0.9628], ["Ta", 0.8309, 0.3527, 0.6924], ["N", 0.0719, 0.5933, 0.851], ["N", 0.4505, 0.9358, 0.7691], ["O", 0.8291, 0.6235, 0.7815], ["O", 0.5161, 0.9857, 0.6633], ["O", 0.3317, 0.6594, 0.9624], ["O", 0.5258, 0.0191, 0.9615], ["Ta", 0.4569, 0.22, 0.8081], ["O", 0.7071, 0.6799, 0.72], ["N", 0.3887, 0.3672, 0.7981], ["N", 0.207, 0.231, 0.7158], ["O", 0.3486, 0.3447, 0.9077], ["O", 0.9947, 0.999, 0.6637], ["O", 0.9739, 0.4813, 0.6636], ["O", 0.0552, 0.8337, 0.8346], ["Ta", 0.8622, 0.0478, 0.7733], ["N", 0.833, 0.6834, 0.9604], ["N", 0.9059, 0.7749, 0.9018], ["O", 0.8074, 0.8896, 0.8584], ["O", 0.1917, 0.8202, 0.9631], ["Ta", 0.9844, 0.2598, 0.9283], ["O", 0.8102, 0.597, 0.8472], ["O", 0.6777, 0.5007, 0.9092], ["N", 0.3093, 0.0137, 0.8138], ["Ta", 0.4047, 0.5517, 0.8202], ["O", 0.8569, 0.0192, 0.711], ["Ta", 0.5439, 0.6949, 0.7397], ["O", 0.3141, 0.9179, 0.8735], ["O", 0.8555, 0.4654, 0.726], ["O", 0.124, 0.3086, 0.961], ["N", 0.7243, 0.8551, 0.7576], ["O", 0.1565, 0.0373, 0.888], ["Ta", 0.6492, 0.1502, 0.9303], ["O", 0.8404, 0.3069, 0.9144], ["O", 0.5605, 0.6038, 0.8453], ["N", 0.6055, 0.1871, 0.8352], ["Ta", 0.9151, 0.0956, 0.8504], ["O", 0.6764, 0.8357, 0.9641], ["N", 0.9884, 0.5221, 0.9598], ["Ta", 0.4825, 0.1079, 0.8716], ["O", 0.1764, 0.8144, 0.6652], ["O", 0.0869, 0.8694, 0.7666], ["Ta", 0.1299, 0.0111, 0.7949], ["N", 0.5219, 0.2089, 0.9109], ["O", 0.3866, 0.7259, 0.8246], ["Ta", 0.0222, 0.4553, 0.7515], ["O", 0.8567, 0.0438, 0.9202], ["N", 0.2502, 0.4239, 0.8492], ["O", 0.1508, 0.3169, 0.6615], ["N", 0.9911, 0.3291, 0.7147], ["O", 0.9132, 0.4441, 0.7945], ["N", 0.6845, 0.8449, 0.666], ["Ta", 0.2813, 0.7727, 0.6963], ["N", 0.8246, 0.1653, 0.6653], ["O", 0.8405, 0.6803, 0.6619], ["N", 0.0817, 0.6963, 0.9083]]}, "definitions": "The barrier for holes is the channel's valence edge less the insulator's, and that for electrons is the insulator's conduction edge less the channel's. By our own rule, the glass's valence edge passes over one filled level for every 20 anions, which in oxides usually puts it 0.2 to 0.7 eV under the highest, and with nitrogen can put it further. Its conduction edge passes over up to as many empty levels that are spread over fewer than ten atoms.", "run_times": ["r²SCAN and HSE06 on the channel's crystal (8 atoms): 8 s on 16 vCPUs (Intel Xeon).", "melt, quench and vibrations of the glass with PET-MAD, 6 runs (98 atoms): 1,614 to 2,679 s each on 4 vCPUs (AMD EPYC).", "r²SCAN relaxation of the glass in the DFT code, 6 runs (98 atoms): 198 to 735 s each on 16 vCPUs (AMD EPYC, Intel Xeon).", "levels of the glass in the DFT code, once with HSE06 and twice with dielectric-dependent PBE0, 6 runs (98 atoms): 195 to 745 s each on 16 vCPUs (AMD EPYC, Intel Xeon).", "melt and quench of the insulator on the channel with PET-MAD, 10 runs (274 atoms): 684 to 1,624 s each on 16 vCPUs (AMD EPYC, Intel Xeon).", "r²SCAN relaxation of the stack in the DFT code, 10 runs (370 atoms): 190 to 437 s each on 16 vCPUs (AMD EPYC, Intel Xeon)."]}